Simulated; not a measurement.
{"formula": "Ba2Au5Ga4", "space_group": "Fmmm", "property": "plasma frequency and Fermi velocity", "method": {"name": "r²SCAN", "program": "The DFT code and BoltzTraP2 26.3.1", "known_error": "In our tests on 28 metals, its plasma frequencies missed the measured ones by 13% in the median and were mostly too high, most of all in the magnets Fe and FeSn, at 1.7 and 2.6 times the measured."}, "notes": ["BoltzTraP2 interpolated the bands from 965 irreducible k-points. The sums over the Fermi surface are at 300 K, without spin–orbit coupling. The plasma frequency is Drude's, unscreened. All electrons are taken to have one mean free path λ, which isn't calculated. Correlations that make electrons heavier are left out."], "values": {"plasma_frequency_eV": 4.39, "rms_fermi_velocity_1e5_m_per_s": 6.43, "resistivity_times_mean_free_path_1e-16_ohm_m2": 17.1, "lowest_plasma_frequency_eV": 3.39, "highest_plasma_frequency_eV": 5.32, "resistivity_times_mean_free_path_along_best_axis_1e-16_ohm_m2": 12.8, "resistivity_times_mean_free_path_along_worst_axis_1e-16_ohm_m2": 24.5}, "structure": {"cell": {"a": 6.263, "b": 10.988, "c": 14.873}, "sites": [["Ba", "8i", 0, 0, 0.3611], ["Au", "4a", 0, 0, 0], ["Au", "8e", 0.25, 0.25, 0], ["Au", "8f", 0.25, 0.25, 0.25], ["Ga", "16m", 0, 0.161, 0.1269]], "relaxed_in": "r²SCAN", "starting_structure": "a calculated one from the Alexandria database"}, "ground_state": {"method": "r²SCAN", "program": "dft", "energy_above_hull_meV_per_atom": 64, "magnetic_order": "none"}, "notes_on_the_results": {"notes": ["The plasma frequency is 5.32 eV along c, 4.24 along a and 3.39 along b, with a root mean square of 4.39. On their own k-mesh, these sums have 0.41 states per eV and atom at the Fermi level.", "The resistivity times λ is 12.8 × 10⁻¹⁶ Ω m² along c, 17.7 along a and 24.5 along b, with a harmonic mean of 17.1."]}, "run_times": {"this_property": ["r²SCAN single point with band energies, 7 runs (11 atoms, 240 k-points): from 13 s (bands at 71 k-points) to 1.7 min (bands at 440 k-points) on 16 vCPUs, summing to 4.0 min.", "BoltzTraP2, band interpolation and Boltzmann transport, 4 runs (11 atoms, 6 bands): from 5 s (71 irreducible k-points) to 9 s (965 irreducible k-points) on 4 vCPUs (AMD EPYC), summing to 27 s.", "Together these used 65 vCPU-minutes."]}}